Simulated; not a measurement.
{"material": "amorphous Zr₀.₉Mg₀.₁O₁.₉ on GaN", "family": "amorphous insulators on GaN and silicon carbide", "design": {"channel": "GaN", "host": "Zr", "guest": "Mg", "share": 0.1, "nitrogen": 0}, "what": "one cell of amorphous Zr₀.₉Mg₀.₁O₁.₉", "formula": "Mg4Zr32O68", "method": "Quenched from the melt with the learned potential PET-MAD, which also gave the vibrations, and relaxed with its cell in r²SCAN (our DFT code). The gap with vibrations is from one snapshot, so its difference from the gap at rest is noisy. A gap is at Γ. It passes over one filled level for every 20 anions, and up to as many empty ones that are spread over fewer than ten atoms. The optical permittivity is from r²SCAN in VASP.", "check_against_measurements": {"summary": "Barriers for holes were compared with 18 photoemission values from three groups, mostly of simple oxides on GaN. A change of insulator within one group's values was 0.63 eV off, against 1.03 eV for predicting no change, but among the metal oxides alone it was hardly better than predicting no change. Barriers for electrons failed the same check (1.6 eV off, no better than no change), and oxynitrides, the interface's own dipole and the other properties are unchecked.", "properties": {"barrier for holes": {"bar": "missed, with an error in a change of 0.63 eV, where 0.5 was allowed and predicting no change gives 1.03", "least_change_taken_as_resolved": "0.65 eV"}}, "failed": {"barrier for electrons": "an error in a change of 1.63 eV, against a bar of 0.50 and 1.60 for predicting no change"}}, "known_limit": "Against 12 measured cases on GaN and SiC, ten of this method's conduction edges were within about 0.8 eV, as often high as low. MgO's was about 3 eV too low, and that of an oxide of Al and Ti 1.5 eV too high. So a change in the barrier for electrons between insulators was no better than predicting none.", "caveats": ["By our own rule, a cell is partly crystallised if its cations' strongest Bragg peak is over half a perfect crystal's. Glassy ones have 0.15 to 0.4 of it, and some lie between.", "The hybrid's gaps of these glasses can miss those of real films by about 2 eV either way. Silica's is 9.9 eV against a measured 8.9 (Afanas'ev and Stesmans, 2000), and MgO's barriers on GaN are 2.3 eV for holes and 0.1 for electrons, against a measured 1.2 and 2.8 (Supardan and colleagues, 2019)."], "quench_ps": 13.8, "partly_crystallised": false, "density_g_cm3": 5.244, "optical_permittivity_zz": 4.543, "gap_ev": {"r2scan": 4.303, "hse06": 5.378, "dielectric_dependent_pbe0": 5.861, "dielectric_dependent_pbe0_with_vibrations": 5.446}, "cations": {"Mg": {"anions_around": 5.0, "median_bond_angstrom": 2.0}, "Zr": {"anions_around": 6.688, "median_bond_angstrom": 2.129}}, "largest_force_left_ev_angstrom": 0.037, "structure_from_learned_potential": {"lattice_angstrom": [[10.968, 0.0, 0.0], [0.0, 10.968, 0.0], [0.0, 0.0, 10.968]], "sites_fractional": [["O", 0.8979, 0.5329, 0.4684], ["Zr", 0.9406, 0.8355, 0.3319], ["Zr", 0.3881, 0.2557, 0.7199], ["Zr", 0.7583, 0.7111, 0.8832], ["O", 0.0293, 0.5751, 0.0231], ["O", 0.4226, 0.4393, 0.7724], ["O", 0.8878, 0.2406, 0.854], ["Zr", 0.4967, 0.9416, 0.1076], ["Zr", 0.9595, 0.4126, 0.9468], ["Zr", 0.9081, 0.3353, 0.4785], ["O", 0.8892, 0.7378, 0.7267], ["O", 0.8048, 0.6825, 0.0534], ["Zr", 0.3973, 0.5275, 0.5351], ["Zr", 0.2247, 0.2235, 0.9646], ["O", 0.033, 0.4512, 0.7836], ["O", 0.4512, 0.8433, 0.462], ["O", 0.5516, 0.3246, 0.223], ["O", 0.9702, 0.9663, 0.6727], ["Zr", 0.6593, 0.164, 0.6033], ["O", 0.5311, 0.7963, 0.248], ["Zr", 0.4798, 0.1756, 0.3239], ["Mg", 0.9078, 0.5845, 0.1579], ["O", 0.3712, 0.6945, 0.9464], ["O", 0.4096, 0.9416, 0.9339], ["O", 0.8574, 0.4247, 0.099], ["Zr", 0.3622, 0.975, 0.5736], ["O", 0.5267, 0.5593, 0.1124], ["Zr", 0.3506, 0.7579, 0.3233], ["O", 0.2147, 0.8622, 0.3811], ["Zr", 0.653, 0.4507, 0.7638], ["O", 0.3371, 0.0745, 0.3936], ["O", 0.2902, 0.613, 0.1814], ["Zr", 0.0795, 0.5863, 0.4276], ["O", 0.7186, 0.362, 0.419], ["O", 0.1781, 0.0926, 0.0949], ["O", 0.2762, 0.1453, 0.6036], ["O", 0.1581, 0.6939, 0.8091], ["Zr", 0.9882, 0.1488, 0.7192], ["O", 0.4462, 0.8559, 0.7128], ["O", 0.3335, 0.8855, 0.1793], ["O", 0.575, 0.5373, 0.6022], ["O", 0.4755, 0.0803, 0.6922], ["Zr", 0.652, 0.6872, 0.157], ["O", 0.929, 0.1157, 0.0818], ["O", 0.1012, 0.0967, 0.869], ["O", 0.7679, 0.7953, 0.2743], ["Mg", 0.0242, 0.2214, 0.189], ["O", 0.2483, 0.5073, 0.9283], ["O", 0.0894, 0.3206, 0.0436], ["Mg", 0.9174, 0.5503, 0.6888], ["O", 0.1192, 0.1572, 0.3311], ["O", 0.713, 0.2287, 0.086], ["Zr", 0.211, 0.0074, 0.2622], ["O", 0.6155, 0.8166, 0.0182], ["O", 0.6721, 0.8302, 0.7618], ["O", 0.5922, 0.3936, 0.9385], ["O", 0.5934, 0.6202, 0.8353], ["O", 0.0912, 0.5965, 0.6147], ["O", 0.5004, 0.5577, 0.3714], ["Zr", 0.405, 0.4653, 0.2309], ["O", 0.6069, 0.0634, 0.9784], ["O", 0.2877, 0.3907, 0.5873], ["O", 0.0547, 0.2513, 0.5853], ["O", 0.4268, 0.1206, 0.1435], ["O", 0.349, 0.6385, 0.6638], ["Zr", 0.7461, 0.3545, 0.2252], ["Zr", 0.2077, 0.4991, 0.7477], ["Zr", 0.4418, 0.5187, 0.9425], ["Zr", 0.5602, 0.9716, 0.8176], ["O", 0.7392, 0.5483, 0.2671], ["O", 0.2189, 0.3025, 0.7976], ["Zr", 0.1887, 0.6556, 0.0255], ["Zr", 0.7077, 0.5434, 0.463], ["O", 0.0096, 0.668, 0.2747], ["Zr", 0.3069, 0.8184, 0.8336], ["O", 0.7865, 0.4388, 0.6301], ["Zr", 0.7963, 0.1097, 0.9602], ["O", 0.5233, 0.2165, 0.4934], ["O", 0.8395, 0.188, 0.5833], ["O", 0.8308, 0.931, 0.4494], ["Zr", 0.7981, 0.8984, 0.6341], ["O", 0.5902, 0.0262, 0.2869], ["O", 0.7313, 0.0562, 0.7612], ["Zr", 0.0684, 0.785, 0.666], ["O", 0.3768, 0.3695, 0.0651], ["O", 0.3401, 0.3293, 0.3433], ["O", 0.269, 0.6095, 0.4196], ["O", 0.6911, 0.7367, 0.5263], ["O", 0.2208, 0.8958, 0.6686], ["O", 0.0125, 0.7706, 0.4912], ["Zr", 0.6423, 0.8793, 0.3952], ["O", 0.6386, 0.9818, 0.5557], ["O", 0.0396, 0.9283, 0.2082], ["O", 0.4032, 0.1976, 0.8968], ["Zr", 0.2075, 0.252, 0.4619], ["Zr", 0.0417, 0.9783, 0.0131], ["Mg", 0.5518, 0.7144, 0.6697], ["O", 0.5906, 0.2799, 0.7245], ["O", 0.8957, 0.2779, 0.3033], ["O", 0.8777, 0.9387, 0.9358], ["O", 0.0873, 0.4017, 0.413], ["O", 0.165, 0.8396, 0.982], ["O", 0.8115, 0.5316, 0.849], ["Zr", 0.5304, 0.2452, 0.0354]]}, "structure_after_r2scan": {"lattice_angstrom": [[11.201, -0.166, -0.081], [-0.166, 10.535, -0.147], [-0.081, -0.147, 11.019]], "sites_fractional": [["O", 0.8958, 0.532, 0.4694], ["Zr", 0.9403, 0.8515, 0.3462], ["Zr", 0.3803, 0.2427, 0.7016], ["Zr", 0.7632, 0.7273, 0.9009], ["O", 0.0307, 0.5733, 0.0214], ["O", 0.4435, 0.4175, 0.7655], ["O", 0.8875, 0.2362, 0.869], ["Zr", 0.4806, 0.915, 0.0645], ["Zr", 0.9453, 0.4117, 0.9498], ["Zr", 0.9137, 0.3328, 0.478], ["O", 0.8896, 0.7427, 0.7347], ["O", 0.8005, 0.6694, 0.0691], ["Zr", 0.3952, 0.5122, 0.5194], ["Zr", 0.2254, 0.2335, 0.9609], ["O", 0.0191, 0.4224, 0.778], ["O", 0.465, 0.8687, 0.4455], ["O", 0.5486, 0.3304, 0.2201], ["O", 0.9832, 0.9815, 0.6872], ["Zr", 0.6635, 0.1924, 0.5602], ["O", 0.5432, 0.8233, 0.2409], ["Zr", 0.4795, 0.1997, 0.3389], ["Mg", 0.9205, 0.5868, 0.1605], ["O", 0.3726, 0.6973, 0.956], ["O", 0.4187, 0.9257, 0.8909], ["O", 0.8775, 0.4076, 0.1251], ["Zr", 0.3358, 0.9627, 0.5466], ["O", 0.5199, 0.5665, 0.1062], ["Zr", 0.3664, 0.7593, 0.3186], ["O", 0.2381, 0.8755, 0.3906], ["Zr", 0.6449, 0.4364, 0.7676], ["O", 0.3323, 0.0987, 0.3763], ["O", 0.2816, 0.6062, 0.1838], ["Zr", 0.0829, 0.5985, 0.434], ["O", 0.7114, 0.3424, 0.4271], ["O", 0.203, 0.0853, 0.0795], ["O", 0.2532, 0.1327, 0.5837], ["O", 0.1611, 0.6897, 0.8157], ["Zr", 0.0101, 0.1787, 0.7329], ["O", 0.4589, 0.8387, 0.6752], ["O", 0.3305, 0.8696, 0.1703], ["O", 0.5662, 0.5334, 0.5899], ["O", 0.45, 0.0718, 0.6593], ["Zr", 0.6554, 0.6886, 0.1703], ["O", 0.9271, 0.1109, 0.0846], ["O", 0.0926, 0.0932, 0.8775], ["O", 0.7702, 0.8107, 0.2842], ["Mg", 0.0092, 0.2458, 0.1855], ["O", 0.2563, 0.4899, 0.9136], ["O", 0.0873, 0.3208, 0.035], ["Mg", 0.9096, 0.5488, 0.7029], ["O", 0.1258, 0.1718, 0.3014], ["O", 0.7073, 0.2177, 0.0886], ["Zr", 0.2158, 0.0087, 0.247], ["O", 0.624, 0.8036, 0.0192], ["O", 0.6752, 0.8294, 0.766], ["O", 0.5922, 0.387, 0.9443], ["O", 0.5877, 0.6138, 0.8326], ["O", 0.077, 0.5936, 0.623], ["O", 0.4786, 0.5876, 0.3582], ["Zr", 0.4021, 0.4699, 0.2168], ["O", 0.5997, 0.0552, 0.9577], ["O", 0.2737, 0.3888, 0.5893], ["O", 0.0552, 0.2502, 0.5669], ["O", 0.4659, 0.0925, 0.1558], ["O", 0.3409, 0.6149, 0.6776], ["Zr", 0.7436, 0.341, 0.2313], ["Zr", 0.1932, 0.4864, 0.7388], ["Zr", 0.4462, 0.5173, 0.9315], ["Zr", 0.5641, 0.989, 0.7751], ["O", 0.7253, 0.5384, 0.2778], ["O", 0.2011, 0.2789, 0.7795], ["Zr", 0.1936, 0.6545, 0.0207], ["Zr", 0.7129, 0.5451, 0.4706], ["O", 0.004, 0.6777, 0.288], ["Zr", 0.3327, 0.7786, 0.7906], ["O", 0.772, 0.451, 0.6326], ["Zr", 0.7909, 0.0953, 0.9622], ["O", 0.4892, 0.2731, 0.5163], ["O", 0.8407, 0.2019, 0.598], ["O", 0.8343, 0.9458, 0.4683], ["Zr", 0.8097, 0.9186, 0.6553], ["O", 0.6196, 0.0944, 0.3818], ["O", 0.7539, 0.0491, 0.7821], ["Zr", 0.063, 0.7923, 0.6809], ["O", 0.3714, 0.3517, 0.063], ["O", 0.3419, 0.3606, 0.3557], ["O", 0.2671, 0.6266, 0.4384], ["O", 0.6898, 0.7391, 0.519], ["O", 0.2258, 0.8829, 0.6729], ["O", 0.0234, 0.7874, 0.5014], ["Zr", 0.6497, 0.8977, 0.4081], ["O", 0.6503, 0.9948, 0.5875], ["O", 0.043, 0.9382, 0.2229], ["O", 0.3981, 0.1904, 0.8847], ["Zr", 0.2012, 0.2545, 0.4488], ["Zr", 0.0376, 0.9776, 0.0159], ["Mg", 0.5775, 0.7082, 0.6646], ["O", 0.6075, 0.2467, 0.7252], ["O", 0.8854, 0.2571, 0.3131], ["O", 0.8684, 0.9068, 0.9498], ["O", 0.0836, 0.4096, 0.4015], ["O", 0.1363, 0.8266, 0.0121], ["O", 0.81, 0.5297, 0.8595], ["Zr", 0.5265, 0.2301, 0.0307]]}, "run_times": ["r²SCAN and HSE06 on the channel's crystal in our DFT code (4 atoms): 11 s on 16 vCPUs (Intel Xeon).", "melt, quench and vibrations of the glass with PET-MAD, 6 runs (104 atoms): 2,527 to 2,628 s each on 4 vCPUs (AMD EPYC).", "r²SCAN relaxation of the glass in our DFT code, 6 runs (104 atoms): 164 to 568 s each on 16 vCPUs (AMD EPYC).", "levels of the glass in our DFT code, once with HSE06 and twice with dielectric-dependent PBE0, 6 runs (104 atoms): 197 to 679 s each on 16 vCPUs (AMD EPYC, Intel Xeon).", "melt and quench of the insulator on the channel with PET-MAD, 10 runs (284 atoms): 580 to 3,036 s each on 16 vCPUs (AMD EPYC, Intel Xeon).", "r²SCAN relaxation of the stack in our DFT code, 10 runs (374 atoms): 377 to 968 s each on 16 vCPUs (Intel Xeon)."]}